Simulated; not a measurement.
{"material": "amorphous Ge₂₄Sb₁₅Se₄₀Te₂₁", "nominal_atomic_percent": {"Ge": 24.0, "Sb": 15.0, "Se": 40.0, "Te": 21.0}, "how_its_cells_were_made": "A learned potential (a NEP) cooled 6 melts of about 99 atoms (starting temperature 1200 K) at 0.7 K/ps, under 0.3 GPa, and another, PET-MAD, annealed them. VASP, in r²SCAN+rVV10 without spin, then relaxed each glass's atoms and volume at 0 K. The melts were cooled under a load, which was chosen to bring six trial glasses near their measured densities. So fast a quench leaves more disorder than a real glass has, and the composition may really crystallise or unmix.", "cells": 6, "density": {"method": "The volume that VASP's r²SCAN+rVV10 gave after the learned potential's quench.", "known_error": "It was about 4% under the measured density in 32 chalcogenide glasses and films.", "g_per_cm3": 5.0}, "thermal_conductivity": {"method": "Calculated by the harmonic theory of Allen and Feldman, in r²SCAN+rVV10 without spin, by our plane-wave PAW DFT code. That relaxed each cell's atoms again at its volume, to 0.003 eV/Å, and found its force constants by perturbation theory, at 300 eV and Γ. They were interpolated to 4×4×4 wavevectors, with the long-ranged forces of the Born charges. A mode's diffusivity sums its couplings to the others by the heat flux, and we gave that sum's delta function a Gaussian's standard deviation of 0.34 to 0.36 meV, which is four spacings of the lower half of the modes. The modes have Bose–Einstein statistics, and the structure is frozen at every temperature. Anharmonicity, the long free paths of sound waves, any electrons' heat and a film's interfaces are left out.", "known_error": "It usually reads low, and it failed its check on changes. For about 35 chalcogenide glasses and films at room temperature, it gave a median of about 0.75 of the measured value, and 0.6 to 1.15 for eight in ten. Most bulk selenides read about 0.7, as did Ge₂Sb₂Te₅, the best-measured film, while one laboratory's films and two Te-rich glasses mostly read high. It followed the changes among bulk Ge–Ga–Se glasses, but among like tellurides it did worse than assuming none. Other temperatures are unchecked, and many such glasses soften or crystallise below 600 K.", "numerical_tests": "In tests on about ten chalcogenide cells, another k-point moved the value at 300 K by up to 4%, and the recommended 500 eV by about 1% at most. Leaving out the Born charges' forces lowered it by 2 to 6%. VASP's force constants, with our own sum, gave 7% more in one cell. Twice the atoms moved GeSe₂'s by −1 ± 3%.", "at_300_k_w_per_m_k": 0.143, "its_standard_error_over_the_cells": 0.003, "by_cell_at_300_k_w_per_m_k": {"1": 0.143, "2": 0.155, "3": 0.132, "4": 0.135, "5": 0.149, "6": 0.145}, "thermal_diffusivity_at_300_k_mm2_per_s": 0.113, "by_temperature_w_per_m_k": {"100 K": 0.132, "150 K": 0.139, "200 K": 0.141, "250 K": 0.143, "300 K": 0.143, "400 K": 0.144, "500 K": 0.144, "600 K": 0.145}}, "minimum_thermal_conductivity": {"method": "Cahill and Pohl's formula, for comparison, with the speeds of sound from Voigt's averages of VASP's r²SCAN+rVV10 elastic constants. For those a learned potential proposed how the ions follow a strain.", "known_error": "It reads high. For about 35 chalcogenides, the value at 300 K was a median 1.3 times the measured one, and 1.1 to 2.1 for eight in ten. Such cells' Young's moduli average about 14% under the measured ones, so the speeds are probably a little low.", "longitudinal_and_transverse_speeds_km_per_s": [2.27, 1.21], "at_300_k_w_per_m_k": 0.26, "at_high_temperature_w_per_m_k": 0.26}, "thermodynamics": {"method": "Our harmonic sums over the same r²SCAN+rVV10 modes of our DFT code, at constant volume.", "known_error": "They weren't checked against measurements. They leave out anharmonicity, expansion, the glass transition and the configurational entropy.", "heat_capacity_j_per_g_k": {"100 K": 0.196, "150 K": 0.228, "200 K": 0.242, "250 K": 0.25, "300 K": 0.254, "400 K": 0.259, "500 K": 0.261, "600 K": 0.262}, "vibrational_entropy_at_300_k_j_per_k_and_mole_of_atoms": 43.7, "zero_point_energy_mev_per_atom": 23.7}, "vibrations": {"method": "Our sums over the same harmonic r²SCAN+rVV10 modes and Allen–Feldman diffusivities of our DFT code, with the cells pooled. A participation ratio is 1 where all atoms share a mode's energy equally.", "known_error": "They weren't checked against measurements. In four cells of various glasses, VASP's wavenumbers agreed within about 5 cm⁻¹ (root mean square). So small a cell describes the lowest band poorly, and overstates a localised mode's participation ratio.", "columns": ["per cent of the modes", "their mean diffusivity in mm²/s", "per cent of the conductivity at 300 K", "their mean participation ratio at Γ", "per cent of the infrared intensity at Γ, by the Born charges of every cell"], "by_wavenumber_per_cm": {"0 to 20": [2.7, 0.493, 12.1, 0.35, 0.5], "20 to 40": [9.4, 0.286, 24.9, 0.45, 2.1], "40 to 60": [12.2, 0.202, 22.7, 0.46, 3.7], "60 to 80": [12.8, 0.148, 17.3, 0.46, 5.0], "80 to 100": [10.6, 0.101, 9.8, 0.38, 5.5], "100 to 120": [6.9, 0.061, 3.8, 0.29, 6.9], "120 to 140": [5.6, 0.044, 2.2, 0.19, 7.5], "140 to 160": [6.1, 0.031, 1.7, 0.14, 10.1], "160 to 180": [6.4, 0.031, 1.7, 0.14, 10.2], "180 to 200": [5.9, 0.021, 1.1, 0.11, 8.3], "200 to 220": [5.4, 0.017, 0.8, 0.09, 8.1], "220 to 240": [3.6, 0.016, 0.5, 0.08, 7.4], "240 to 260": [3.7, 0.019, 0.6, 0.09, 8.6], "260 to 280": [4.0, 0.016, 0.5, 0.09, 8.4], "280 to 300": [3.3, 0.011, 0.3, 0.07, 5.1], "300 to 320": [1.2, 0.012, 0.1, 0.06, 2.4], "320 to 340": [0.1, 0.0, 0.0, 0.03, 0.1]}}, "dielectric_response": {"method": "Perturbation theory in r²SCAN+rVV10 by our DFT code, on one shifted k-point, with the ions' part from the harmonic modes at Γ. One soft mode can dominate that part in a cell, so these are medians over every cell.", "known_error": "These weren't checked against measurements, and defect levels in a quenched cell's gap can inflate them. In 99 chalcogenide cells the electronic constant was a median 6% above that of a method in VASP, and the static one 9%. In cells 1, 2, 3 and 5, the program warned that the k-points may be too few for this response.", "electronic_dielectric_constant": 11.0, "static_dielectric_constant": 21.0, "mean_born_charges_e": {"Ge": 2.35, "Sb": 2.81, "Se": -1.75, "Te": -1.29}}, "run_times": ["r²SCAN+rVV10 relaxation, perturbation theory with a field and Allen–Feldman sums in our DFT code, 6 runs (95 to 101 atoms): 976 to 2,505 s each on 16 vCPUs (AMD EPYC)."]}